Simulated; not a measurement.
{"formula": "Ba5OS4", "space_group": "I4", "property": "spin–orbit splittings at the band edges", "method": {"name": "r²SCAN with spin–orbit coupling", "program": "dft", "known_error": "In our tests on 11 semiconductors with no atom heavier than tellurium, r²SCAN's split-off energies were typically 5% under the measured ones (in Carrier and Wei, arXiv:cond-mat/0403409), while its gaps are usually too narrow, and its spin splittings have had only one test against measurement (Sakano et al., arXiv:1205.3005)."}, "notes": ["The bands, and so the gap, were made self-consistent with spin–orbit coupling, with no atom moved.", "Coordinates of k are in the reciprocal axes of the conventional cell.", "The remaining notes are on the crystal's structure and ground state.", "The gap in r²SCAN+rVV10 is typically 20 to 30% too narrow, by our tests."], "caution": "Some of these results are doubtful; see the notes after them.", "structure": {"cell": {"a": 9.801, "c": 6.342}, "sites": [["Ba", "2a", 0, 0, 0], ["Ba", "8c", 0.0901, 0.2789, 0.4544], ["O", "2a", 0, 0, 0.4013], ["S", "8c", 0.0945, 0.3002, 0.9507]], "relaxed_in": "r²SCAN+rVV10", "starting_structure": "a calculated one from the Alexandria database"}, "values": {"r²SCAN_gap_without_the_coupling_eV": 2.64, "r²SCAN_gap_with_the_coupling_eV": 2.6, "valence_top_at": "Γ", "conduction_bottom_at": "zone-boundary point k = (1, 0, 0)", "valence_spin_splitting_meV": 0, "valence_spin_splitting_coefficient_α_eV_Å": "under 0.05", "conduction_spin_splitting_meV": 0, "conduction_spin_splitting_coefficient_α_eV_Å": "under 0.05"}, "ground_state": {"method": "r²SCAN+rVV10", "program": "dft", "energy_above_hull_meV_per_atom": 62, "magnetic_order": "none"}, "notes_on_the_results": {"notes": ["Without the coupling, the valence edge at Γ has three levels within 49 meV. With it, the second pair of levels there lies 40 meV lower than the first, and the third 121 meV lower. The closest fit to one threefold level has a split-off energy of 93 meV. That doesn't count as a value, since without the coupling another level lies only 285 meV beyond them, and may be among those pairs.", "Without the coupling, the conduction edge isn't a threefold level that lies clear of the other bands, so it gets no split-off energy.", "Spins at the valence edge: the band's two branches lie within 1 meV of each other. Near Γ they have no splitting that is linear in k, or one with a coefficient under 0.05 eV Å. The fit gives about 0.007, which is too small to be resolved here.", "Spins at the conduction edge: the band's two branches lie within 1 meV of each other. Near the zone-boundary point k = (1, 0, 0) they have no splitting that is linear in k, or one with a coefficient under 0.05 eV Å."]}, "run_times": {"this_property": ["r²SCAN single point, 2 runs (10 atoms): 11 s (32 k-points) and 19 s (160 k-points) on 4 vCPUs (AMD EPYC).", "r²SCAN single point with band energies, 3 runs (10 atoms, 32 k-points): from 12 s (bands at 10 k-points) to 28 s (bands at 45 k-points) on 4 vCPUs (AMD EPYC), summing to 54 s.", "r²SCAN+SOC single point with band energies (10 atoms, 32 k-points, with a search for the band edges over many further k-points): 31 s on 16 vCPUs (AMD EPYC).", "Together these used 14 vCPU-minutes."]}}